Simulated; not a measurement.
{"material": "amorphous Ge₃₁Sb₂₃As₈Te₃₈", "nominal_atomic_percent": {"As": 8.0, "Ge": 31.0, "Sb": 23.0, "Te": 38.0}, "how_its_cells_were_made": "A learned potential (a NEP) cooled 6 melts of about 100 atoms (starting temperature 1200 K) at 0.7 K/ps, under 0.3 GPa, and another, PET-MAD, annealed them. VASP, in r²SCAN+rVV10 without spin, then relaxed each glass's atoms and volume at 0 K. The melts were cooled under a load, which was chosen to bring six trial glasses near their measured densities. So fast a quench leaves more disorder than a real glass has, and the composition may really crystallise or unmix.", "cell": "Number 4 of 6. One cell's values scatter about the glass's.", "atoms_in_the_cell": {"As": 8, "Ge": 32, "Sb": 24, "Te": 39}, "structure": {"method": "A learned potential's quench, last relaxed in r²SCAN+rVV10 by our DFT code.", "cubic_cell_side_angstrom": 14.749, "positions_angstrom": {"As": [[12.36, 5.66, 5.61], [7.74, 14.13, 8.13], [1.75, 9.23, 7.71], [7.17, 0.49, 10.67], [9.9, 0.51, 8.25], [8.76, 5.34, 4.98], [14.05, 2.9, 3.25], [5.85, 4.07, 11.37]], "Ge": [[11.86, 14.41, 3.5], [5.96, 7.16, 7.27], [10.46, 0.21, 10.61], [14.04, 7.27, 2.46], [10.7, 6.36, 3.93], [13.73, 9.11, 11.42], [14.08, 0.17, 12.62], [7.1, 5.37, 3.22], [14.22, 5.27, 4.05], [5.26, 4.74, 7.34], [10.52, 1.77, 3.74], [11.28, 1.94, 14.08], [1.03, 6.86, 7.82], [3.54, 4.62, 12.55], [11.03, 4.16, 10.78], [2.47, 4.92, 2.15], [11.69, 11.56, 11.12], [1.68, 2.57, 2.59], [5.8, 8.73, 9.16], [4.99, 14.03, 10.89], [10.08, 8.67, 3.24], [8.18, 7.35, 6.28], [9.77, 2.27, 1.35], [6.09, 2.35, 9.55], [3.87, 7.98, 10.48], [9.08, 5.34, 9.73], [2.45, 13.03, 0.36], [3.54, 12.24, 9.69], [8.35, 8.33, 1.42], [3.39, 6.47, 4.21], [10.74, 13.37, 6.9], [9.99, 2.25, 11.97]], "Sb": [[14.08, 2.07, 5.82], [12.12, 5.7, 12.72], [7.8, 4.08, 0.91], [8.19, 11.8, 9.45], [6.19, 1.38, 2.29], [12.28, 10.15, 2.79], [0.81, 10.39, 5.43], [11.41, 3.16, 6.0], [7.58, 6.23, 11.82], [2.16, 1.32, 8.67], [8.2, 13.21, 5.48], [1.75, 8.8, 13.87], [7.34, 2.26, 12.79], [13.1, 3.54, 9.15], [11.02, 8.86, 11.53], [9.48, 6.39, 14.62], [14.64, 6.57, 11.52], [13.55, 3.48, 13.86], [14.19, 10.59, 13.7], [4.3, 13.97, 2.82], [13.75, 14.75, 1.62], [4.61, 1.67, 14.6], [13.38, 6.48, 8.97], [5.47, 10.46, 13.55]], "Te": [[1.84, 1.27, 0.27], [11.86, 14.07, 14.26], [5.35, 13.3, 13.43], [2.59, 10.08, 11.36], [1.05, 12.77, 12.58], [11.43, 8.95, 14.29], [0.68, 6.0, 0.52], [12.83, 9.71, 5.57], [1.53, 5.16, 5.83], [1.57, 8.57, 3.39], [0.39, 12.43, 2.16], [0.08, 2.98, 11.31], [14.2, 10.17, 9.04], [8.72, 9.68, 5.23], [2.85, 5.79, 9.43], [10.02, 7.17, 8.14], [5.31, 12.53, 4.94], [3.48, 10.32, 0.85], [2.64, 0.92, 4.39], [11.5, 5.3, 1.7], [9.38, 12.88, 11.91], [7.88, 10.69, 0.37], [10.86, 11.18, 8.5], [7.83, 3.68, 8.03], [5.4, 11.09, 8.06], [3.17, 1.16, 11.31], [12.97, 14.35, 10.23], [7.67, 8.99, 10.98], [4.72, 1.44, 7.48], [13.24, 14.02, 5.74], [1.8, 13.39, 7.97], [6.09, 7.69, 2.57], [5.26, 4.14, 4.62], [4.49, 4.49, 0.45], [8.21, 1.25, 4.94], [4.19, 8.48, 5.92], [8.29, 0.07, 0.94], [10.4, 12.34, 2.9], [4.61, 7.07, 12.81]]}}, "density": {"method": "The volume that VASP's r²SCAN+rVV10 gave after the learned potential's quench.", "known_error": "It was about 4% under the measured density in 32 chalcogenide glasses and films.", "g_per_cm3": 5.6}, "thermal_conductivity": {"method": "Calculated by the harmonic theory of Allen and Feldman, in r²SCAN+rVV10 without spin, by our plane-wave PAW DFT code. That relaxed the cell's atoms again at its volume, to 0.003 eV/Å, and found its force constants by perturbation theory, at 300 eV and Γ. They were interpolated to 4×4×4 wavevectors. The long-ranged forces of the Born charges are left out in this cell, where the filled and empty levels at that k-point, which may be a defect's, lie within 0.5 eV, and the levels there are smeared by 0.05 eV. A mode's diffusivity sums its couplings to the others by the heat flux, and we gave that sum's delta function a Gaussian's standard deviation of 0.33 meV, which is four spacings of the lower half of the modes. The modes have Bose–Einstein statistics, and the structure is frozen at every temperature. Anharmonicity, the long free paths of sound waves, any electrons' heat and a film's interfaces are left out.", "known_error": "It usually reads low, and it failed its check on changes. For about 35 chalcogenide glasses and films at room temperature, it gave a median of about 0.75 of the measured value, and 0.6 to 1.15 for eight in ten. Most bulk selenides read about 0.7, as did Ge₂Sb₂Te₅, the best-measured film, while one laboratory's films and two Te-rich glasses mostly read high. It followed the changes among bulk Ge–Ga–Se glasses, but among like tellurides it did worse than assuming none. Other temperatures are unchecked, and many such glasses soften or crystallise below 600 K.", "at_300_k_w_per_m_k": 0.155, "along_x_y_and_z_at_300_k_w_per_m_k": [0.162, 0.156, 0.146], "by_temperature_w_per_m_k": {"100 K": 0.144, "150 K": 0.15, "200 K": 0.153, "250 K": 0.154, "300 K": 0.155, "400 K": 0.155, "500 K": 0.156, "600 K": 0.156}}, "run_times": ["r²SCAN+rVV10 relaxation, perturbation theory and Allen–Feldman sums in our DFT code (103 atoms): 2,788 s on 16 vCPUs (AMD EPYC)."]}